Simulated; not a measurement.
{"formula": "Na3LiZn2H8", "space_group": "P-3m1", "property": "band gap", "method": {"name": "HSE06, without phonons or spin–orbit coupling, but for the values that name the coupling", "program": "dft", "known_error": "In our tests on crystals other than halides to which it gave 4 to 6 eV, HSE06 missed 14 measured band gaps by 0.4 eV on average, nearly always too narrow, and 28 edges of absorption by as much, either way."}, "notes": ["HSE06's band edges were sought on its k-mesh, at points where the ground state's bands lie at or near their edges, and where its own levels pointed to a narrower gap. So a place that symmetry doesn't fix is usually taken from those bands, and is only rough.", "Coordinates of k are in the reciprocal axes of the conventional cell."], "structure": {"cell": {"a": 5.26, "c": 6.628}, "sites": [["Na", "1a", 0, 0, 0], ["Na", "2d", "1/3", "2/3", 0.3431], ["Li", "1b", 0, 0, 0.5], ["Zn", "2d", "1/3", "2/3", 0.7828], ["H", "2d", "1/3", "2/3", 0.0206], ["H", "6i", 0.1681, 0.8319, 0.6828]], "relaxed_in": "r²SCAN", "starting_structure": "a calculated one from the Alexandria database"}, "values": {"band_gap_eV": 5.06, "gap_type": "indirect", "valence_top_at": "near k = (0.25, 0.25, 0.5)", "conduction_bottom_at": "M", "least_direct_gap_eV": 5.29, "least_direct_gap_at": "M", "band_gap_with_spin_orbit_eV": 5.06}, "ground_state": {"method": "r²SCAN", "program": "dft", "energy_above_hull_meV_per_atom": 3, "band_gap_eV": 4.58, "magnetic_order": "none"}, "notes_on_the_results": {"notes": ["Spin–orbit coupling doesn't change the gap in r²SCAN on this structure, and so is taken not to change HSE06's."]}, "run_times": {"this_property": ["HSE06 single point with band energies (14 atoms, 36 k-points, bands at 6 k-points): 14 s on 16 vCPUs (Intel Xeon).", "r²SCAN+SOC single point with band energies (14 atoms, 72 k-points, with a search for the band edges over many further k-points): 8 s on 16 vCPUs (Intel Xeon).", "Together these used 5.9 vCPU-minutes.", "Of these, the runs added for a study of the band edges with spin–orbit coupling (methods run: r²SCAN+SOC) used 2.1 vCPU-minutes.", "A calculation may also rest on runs that weren't added for it."]}}